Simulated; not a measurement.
{"formula": "SrCrSn2F8", "space_group": "Pmmm", "property": "electric field gradients and quadrupole couplings", "method": {"name": "r²SCAN+U (U = 1 eV on Cr)", "program": "dft", "known_error": "In our tests on 74 crystals, none a known magnet or with a U, 83 quadrupole couplings lay typically 10% from the measured ones, but small ones can be far off, and in four salts with nearly degenerate d orbitals Fe's Mössbauer splittings were mostly 1.6 to 3 times too large."}, "notes": ["The gradients are for atoms at rest. Vzz is the tensor's principal value of largest size. A coupling is the size of eQVzz/h, for the isotope's tabulated quadrupole moment Q (Stone, IAEA, INDC(NDS)-0833, 2021). A site's number counts its element's sites in the structure's order.", "Spin–orbit coupling is left out, which can move the gradients at and beside Sn. In our tests it moved some heavy elements' by next to nothing, and Bi's in Bi₂Se₃ by over half.", "The gradients are those of the magnetic state, whose order, uneven filling of the orbitals or slight distortion can give a site a gradient or an asymmetry that the structure's symmetry forbids. Where it makes a site's atoms differ, the largest is given. An NQR line leaves out the hyperfine field of that order, which would split it.", "The remaining notes are on the crystal's structure and ground state.", "In our tests on five chlorides and bromides, the gap in r²SCAN with a U was up to 1.5 eV too narrow. We have tested no fluoride, whose gap may be several eV too narrow.", "r²SCAN+U can choose the wrong magnetic order, or give one to a crystal that really has none."], "caution": "Some of these results are doubtful; see the notes after them.", "values": {"sites": {"Sr": {"Vzz_1e21_V_per_m2": -6.21, "asymmetry": 0.37, "isotope": "87Sr", "quadrupole_coupling_size_MHz": 45.8, "highest_NQR_line_MHz": 7.55}, "Cr": {"Vzz_1e21_V_per_m2": -6.08, "asymmetry": 0.54, "Vzz_axis": "along a", "isotope": "53Cr", "quadrupole_coupling_size_MHz": 22.0, "highest_NQR_line_MHz": 11.5}, "Sn": {"Vzz_1e21_V_per_m2": -9.43, "asymmetry": 0.89}, "F1": {"Vzz_1e21_V_per_m2": -1.83, "asymmetry": 0.08}, "F2": {"Vzz_1e21_V_per_m2": -3.94, "asymmetry": 0.1}, "F3": {"Vzz_1e21_V_per_m2": 4.66, "asymmetry": 0.22}}}, "structure": {"cell": {"a": 4.204, "b": 5.723, "c": 7.673}, "sites": [["Sr", "1a", 0, 0, 0], ["Cr", "1c", 0, 0, 0.5], ["Sn", "2t", 0.5, 0.5, 0.2668], ["F", "2o", 0.5, 0.2312, 0], ["F", "2p", 0.5, 0.2568, 0.5], ["F", "4u", 0, 0.2297, 0.2915]], "relaxed_in": "r²SCAN+U (U = 1 eV on Cr)", "starting_structure": "a calculated one from the Alexandria database"}, "ground_state": {"method": "r²SCAN+U", "program": "dft", "energy_above_hull_meV_per_atom": 163, "magnetic_order": "antiferromagnetic"}, "notes_on_the_results": {"notes": ["By Löwdin's projections, Cr's d orbitals hold 4.36 electrons, and dxy + dx²−y² − (dxz + dyz)/2 − dz² is −0.72, with z along the axis of Vzz. These counts move charge from anions to cations, so they compare only between sites with like neighbours, and to about 0.03 electron. A positive imbalance makes Vzz more positive, but uneven p orbitals, which aren't counted, often outweigh it.", "Where the asymmetry is near 1, Vzz's sign and axis say little.", "The remaining notes are on the crystal's structure and ground state.", "The electrons with a U may settle in several states, and this is the lowest that a search found in this cell."]}, "run_times": {"this_property": ["r²SCAN+U single point with electric field gradients (24 atoms, 112 k-points, spin-polarised): 20 s on 16 vCPUs (AMD EPYC).", "r²SCAN+U single point (24 atoms, 112 k-points, spin-polarised): 28 s on 16 vCPUs (AMD EPYC).", "Together these used 13 vCPU-minutes."]}}